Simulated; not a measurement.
{"formula": "Eu2PdSi3", "space_group": "P6/mmm", "property": "optical response and colour of a metal", "method": {"name": "r²SCAN", "program": "dft", "known_error": "In our tests on 21 metals, its reflectance near 633 nm missed the measured one by 4 percentage points in the median, but by 19 to 28 in copper, TiN and AuAl₂, and in an earlier test by 38 in VN."}, "notes": ["The spectrum is that of independent particles, without local fields or spin–orbit coupling. The free electrons' damping isn't calculated, but taken as 0.1 eV. The transitions between bands are smeared by 0.1 eV, and their lifetimes, which would smooth peaks and dips, are left out.", "A reflectance is a flat surface's at normal incidence, and the colour is that of its mirror reflection in daylight. They and ε are means over polarisations. The film is free-standing and has that mean ε, and the sunlight is AM1.5G. The sphere is far smaller than the wavelength, and a value for a range is a mean over photon energy. The dip is the lowest clear local minimum from 390 to 750 nm, and its place is only rough.", "These are the figures of the magnetic order that is given, and can change much with that order. The plasma energy and colour can be far off if the moments are false. r²SCAN misplaces the f levels of Eu, so the transitions from or to them are unreliable.", "The lowest plasmon is taken as the first energy at which ε₁ rises through zero with an ε₂ under 2, or under 5 if that zero is sharp. The strongest peak of energy loss can lie far higher. Over 8 eV ε₁ often grazes zero, so the plasmon can be many eV wide, and another zero could have counted. Its energy hasn't been tested against measurement.", "The remaining notes are on the crystal's structure and ground state.", "r²SCAN puts Eu's filled 4f levels too high, which narrows the gap of a compound of divalent Eu or closes it, and its volume can be 5% too small.", "r²SCAN can choose the wrong magnetic order in a metal."], "caution": "The crystal's structure or ground state is in some doubt; see the notes after the results.", "structure": {"cell": {"a": 8.283, "c": 4.321}, "sites": [["Eu", "1a", 0, 0, 0], ["Eu", "3f", 0.5, 0, 0], ["Pd", "2d", "1/3", "2/3", 0.5], ["Si", "6m", 0.1647, 0.3294, 0.5]], "relaxed_in": "r²SCAN", "starting_structure": "a measured one from the Crystallography Open Database"}, "values": {"unscreened_plasma_energy_of_free_electrons_eV": 2.34, "least_unscreened_plasma_energy_over_polarisations_eV": 2.18, "polarisation_of_plasmon_and_onset": "along c", "lowest_plasmon_eV": 14.55, "interband_onset_eV": null, "reflectance_percent": {"450 nm": 38, "550 nm": 40, "633 nm": 41, "650 nm": 41}, "permittivity_at_633_nm": {"ε1": 5.0, "ε2": 13}, "dip_in_reflectance": {"wavelength_nm": 440, "reflectance_percent": 38}, "interband_ε2": {"0.5 eV": 44, "0.75 eV": 29, "1 eV": 16, "1.25 eV": 13, "1.5 eV": 14, "2 eV": 13, "3 eV": 11, "5 eV": 7.2}, "colour_CIELAB": {"L*": 70, "a*": -1, "b*": 1, "C*": 2}, "sunlight_absorbed_by_an_opaque_piece_percent": 55, "daylight_through_a_10_nm_film_percent": 34, "width_of_hyperbolic_range_eV": 0.0, "absorption_of_a_small_sphere_in_water_um2_per_um3": {"400 to 700 nm": 14, "700 to 1350 nm": 8.5}, "mean_interband_ε2_from_800_to_2500_nm": 21}, "ground_state": {"method": "r²SCAN", "program": "dft", "energy_above_hull_meV_per_atom": 0, "magnetic_order": "ferrimagnetic"}, "notes_on_the_results": {"notes": ["The free electrons' plasma energy is 2.34 eV (2.2 across c and 2.6 along c). The plasmon is given for light polarised along c, where the crystal conducts best. That polarisation's ε₁ first rises through zero at 1.33 eV, but with an ε₂ of 5.0 that is too damped to count as a plasmon. With such a loss a zero counts only if its width is under a fifth of its energy, and this one's width is 0.49 eV. The lowest zero that is sharp, or has little loss, is the plasmon at 14.55 eV.", "For light polarised along c, the ε₂ of the transitions between bands is already over 1 at 0.3 eV, the lowest energy that is looked at, so no onset is given. A clear window, in which it stays under 1 just above the plasmon, is looked for only where the plasmon lies under 5 eV.", "At 633 nm, by axis, ε is 4.3 + 16i across c and 6.3 + 7.2i along c. Depending on the polarisation, it reflects 47% across c and 31% along c, a contrast of 16 points.", "Between 0.5 and 5 eV, a small sphere of it in water absorbs with its most prominent peak at 1.24 eV, where its cross-section for each volume is 11 μm² per μm³ and ε is −2.0 + 5.6i for the polarisation that absorbs most. By 5 eV that cross-section has risen further, to 65. The sphere's plasmon needs ε₁ near −3.5 and a small ε₂.", "From 3.81 eV to 6.46 eV, ε₁ is negative for one polarisation and positive for another, and that is the widest of several such stretches. But to count as hyperbolic it has to be larger in size than ε₂ in both, and no such range is 0.05 eV wide. Within that stretch it comes nearest at 4.72 eV, where ε is −2.8 + 7.9i across c and 3.2 + 7.6i along c.", "The remaining notes are on the crystal's structure and ground state.", "Learned potentials relaxed some other structures of this formula and put them higher, and DFT didn't calculate them, so one may still be lower."]}, "run_times": {"this_property": ["r²SCAN single point with independent-particle optics (12 atoms, 432 k-points, 131 empty bands, spin-polarised): 24 min on 16 vCPUs (AMD EPYC)."]}}